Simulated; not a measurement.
{"guest": "Ru", "face": "Cu(110)", "about": "Ru in place of Cu, from the face inwards. That bears on whether it gathers at the face of a growing film of Cu, or is buried in it.", "method": "Plane-wave PAW DFT in VASP 6.6.1, with its usual datasets at 450 eV. rev-vdW-DF2 made the structures, from the proposals of the learned potential PET-MAD. RPBE, BEEF-vdW and r²SCAN+rVV10 are single points on those, with all lengths scaled to each one's own lattice. The face is an ideal one, in a small cell with no other defect, and energies are electronic unless they say otherwise. The slab is Cu54, 10.1 Å thick with its lowest 18 atoms held, in a cell of 0.55 nm² by 23.7 Å. Its k-mesh is 3×3 for structures and 7×7 for energies, which are extrapolated from a Gaussian smearing of 0.2 eV, and have a dipole correction. The slab's runs have no spin, and each state was tested for a magnet from one start in rev-vdW-DF2. Against rev-vdW-DF2's, lengths are +2.0% in RPBE, +1.6% in BEEF-vdW, -1.0% in r²SCAN+rVV10. The guest is counted from solid Ru, and the atom that it replaces from solid Cu.", "search": "One Cu atom was replaced in each of 4 of its planes. At each site, PET-MAD relaxed 32 starts up to 1.5 Å off the site, and DFT the lowest one or two that stayed within 2.4 Å of it and left the other atoms on theirs. Any structure in which whole planes of the film had slid was set aside, even if lower, since these values are for the unfaulted film. The guest may be lower between the atoms, on top of the face, or where a neighbour has filled the site, none of which is sought here, and nor is any barrier.", "known_errors": ["Our check against measurements, mostly quoted ones, had only lone atoms in pure metals, with no halogen and only two on a lattice site. It added the interstitials' zero-point energies. For the deepest H's energy against the enthalpy of solution in the bulk, in 14 cases (H), rev-vdW-DF2 was off by a mean 0.11 eV (24% of their mean size), and by 21% in the changes between them, which met our mark. The first figure is 42% in RPBE, 52% in BEEF-vdW and 23% in r²SCAN+rVV10. For the face's state against the deepest, beside the enthalpy of segregation, in 15 cases (C, S, Si and H), rev-vdW-DF2 was off by a mean 0.29 eV (23% of their mean size), and by 56% in the changes between them, which missed our mark. The first figure is 25% in RPBE, 25% in BEEF-vdW and 30% in r²SCAN+rVV10. Those on a lattice site were off by 0.70 eV (50%) and 0.75 eV (79%), against measurements that we had marked beforehand as weak.", "In random samples, the differences between a case's states and tops moved by a mean 0.01 eV (1% of their mean size) and at most 0.10 eV, in 174 cases, with two more k-points each way in rev-vdW-DF2. Lone atoms' formation energies then moved by a mean 0.01 eV (1% of their mean size) and at most 0.14 eV, in 171 cases. The Bader charges' grid wasn't tested.", "Our DFT code, a second code with its own datasets, differed on the energies between states and tops by a mean 0.02 eV (1% of their mean size) and at most 0.14 eV, in 122 cases, and in r²SCAN+rVV10 by a mean 0.02 eV (1% of their mean size) and at most 0.15 eV, in 122 cases. It didn't repeat the formation energies.", "On lattice sites, a larger slab moved those differences in rev-vdW-DF2 by a mean 0.11 eV (13% of their mean size) and at most 0.53 eV, in 18 cases, and the formation energies by a mean 0.09 eV (5% of their mean size) and at most 0.59 eV, in 20 cases.", "Between the atoms, a larger slab moved those differences in rev-vdW-DF2 by a mean 0.08 eV (4% of their mean size) and at most 0.37 eV, in 9 cases, and the formation energies by a mean 0.05 eV (4% of their mean size) and at most 0.20 eV, in 9 cases.", "With three times the starts, on the same potential, 1 of 119 states and 1 of 15 tops were new or over 0.05 eV lower."], "sites": [{"site_under_the_outermost_atoms_Å": 0.0, "the_guest_lies": "in the site", "formation_energy_eV": {"rev-vdW-DF2": 2.03, "RPBE": 1.92, "BEEF-vdW": 1.92, "r²SCAN+rVV10": 2.0, "range": "0.11 eV, 6% of their mean size", "signs": "agree"}, "energy_over_that_at_3.7_Å_eV": {"rev-vdW-DF2": 1.1, "RPBE": 1.02, "BEEF-vdW": 1.06, "r²SCAN+rVV10": 1.04, "range": "0.08 eV, 8% of their mean size", "signs": "agree"}, "in_rev-vdW-DF2": {"move_off_the_site_Å": 0.03, "height_over_the_clean_face's_outermost_atoms_Å": 0.03, "nearest_neighbours_Å": {"Cu": [2.5, 2.52, 2.52, 2.52, 2.52, 2.56, 2.56]}, "bader_charge_e": -0.17, "largest_move_of_a_film_atom_Å": 0.04, "it_and_its_neighbours_Å": "Ru 0.00 0.00 0.03; Cu 0.00 0.00 -2.47; Cu -1.28 -1.81 -1.16; Cu 1.28 1.81 -1.16; Cu -2.14 0.61 -1.16; Cu 2.14 -0.61 -1.16; Cu -0.85 2.41 0.04; Cu 0.85 -2.41 0.04"}}, {"site_under_the_outermost_atoms_Å": 1.2, "the_guest_lies": "in the site", "formation_energy_eV": {"rev-vdW-DF2": 1.08, "RPBE": 1.04, "BEEF-vdW": 1.03, "r²SCAN+rVV10": 1.08, "range": "0.05 eV, 5% of their mean size", "signs": "agree"}, "energy_over_that_at_3.7_Å_eV": {"rev-vdW-DF2": 0.15, "RPBE": 0.14, "BEEF-vdW": 0.17, "r²SCAN+rVV10": 0.13, "range": "0.04 eV, 27% of their mean size", "signs": "agree"}, "in_rev-vdW-DF2": {"move_off_the_site_Å": 0.03, "height_over_the_clean_face's_outermost_atoms_Å": -1.13, "nearest_neighbours_Å": {"Cu": [2.53, 2.53, 2.53, 2.53, 2.56, 2.56, 2.59, 2.59, 2.6, 2.6, 2.61]}, "bader_charge_e": -0.2, "largest_move_of_a_film_atom_Å": 0.07, "it_and_its_neighbours_Å": "Ru 0.00 0.00 -1.13; Cu 1.29 1.81 0.06; Cu -1.29 -1.82 0.06; Cu -2.15 0.60 0.06; Cu 2.15 -0.61 0.06; Cu -0.85 2.41 -1.12; Cu 0.85 -2.41 -1.12; Cu 2.14 -0.60 -2.46; Cu -2.15 0.60 -2.46; Cu 1.28 1.82 -2.47; Cu -1.28 -1.82 -2.47; Cu 0.00 0.00 -3.74"}}, {"site_under_the_outermost_atoms_Å": 2.5, "the_guest_lies": "in the site", "formation_energy_eV": {"rev-vdW-DF2": 1.15, "RPBE": 1.08, "BEEF-vdW": 1.06, "r²SCAN+rVV10": 1.17, "range": "0.11 eV, 10% of their mean size", "signs": "agree"}, "energy_over_that_at_3.7_Å_eV": {"rev-vdW-DF2": 0.22, "RPBE": 0.18, "BEEF-vdW": 0.2, "r²SCAN+rVV10": 0.22, "range": "0.04 eV, 20% of their mean size", "signs": "agree"}, "in_rev-vdW-DF2": {"move_off_the_site_Å": 0.03, "height_over_the_clean_face's_outermost_atoms_Å": -2.44, "nearest_neighbours_Å": {"Cu": [2.49, 2.57, 2.57, 2.58, 2.58, 2.58, 2.58, 2.58, 2.58, 2.58, 2.59, 2.59]}, "bader_charge_e": -0.2, "largest_move_of_a_film_atom_Å": 0.05, "it_and_its_neighbours_Å": "Ru 0.00 0.00 -2.44; Cu 0.00 0.00 0.05; Cu -0.86 2.42 -2.48; Cu 0.86 -2.42 -2.48; Cu -2.14 0.60 -1.14; Cu 2.14 -0.60 -1.14; Cu 1.29 1.81 -3.75; Cu -1.29 -1.81 -3.75; Cu 1.29 1.82 -1.13; Cu -1.29 -1.82 -1.14; Cu 0.00 0.00 -5.02; Cu -2.15 0.60 -3.75; Cu 2.15 -0.60 -3.75"}}, {"site_under_the_outermost_atoms_Å": 3.7, "the_guest_lies": "in the site", "formation_energy_eV": {"rev-vdW-DF2": 0.93, "RPBE": 0.9, "BEEF-vdW": 0.86, "r²SCAN+rVV10": 0.96, "range": "0.10 eV, 11% of their mean size", "signs": "agree"}, "in_rev-vdW-DF2": {"move_off_the_site_Å": 0.01, "height_over_the_clean_face's_outermost_atoms_Å": -3.73, "nearest_neighbours_Å": {"Cu": [2.57, 2.57, 2.57, 2.57, 2.57, 2.57, 2.58, 2.58, 2.58, 2.58, 2.58, 2.61]}, "bader_charge_e": -0.21, "largest_move_of_a_film_atom_Å": 0.05, "it_and_its_neighbours_Å": "Ru 0.00 0.00 -3.73; Cu -0.85 2.42 -3.72; Cu 0.85 -2.42 -3.72; Cu 1.28 1.82 -5.02; Cu -1.28 -1.82 -5.02; Cu 2.15 -0.61 -5.01; Cu -2.15 0.61 -5.01; Cu 1.29 1.82 -2.44; Cu -1.29 -1.82 -2.44; Cu 0.00 0.00 -6.31; Cu -2.15 0.60 -2.44; Cu 2.15 -0.60 -2.44; Cu 0.00 0.00 -1.13"}}], "run_times": ["rev-vdW-DF2 single points on a crystal at several volumes in VASP, 2 runs (1 to 2 atoms): 370 to 406 s each on 16 vCPUs (AMD EPYC).", "RPBE single points on a crystal at several volumes in VASP, 2 runs (1 to 2 atoms): 24 to 45 s each on 16 vCPUs (AMD EPYC).", "BEEF-vdW single points on a crystal at several volumes in VASP, 2 runs (1 to 2 atoms): 333 to 384 s each on 16 vCPUs (AMD EPYC).", "r²SCAN+rVV10 single points on a crystal at several volumes in VASP, 2 runs (1 to 2 atoms): 81 to 132 s each on 16 vCPUs (AMD EPYC).", "a search with the learned potential PET-MAD, 5 runs (54 atoms): 44 to 62 s each on 16 vCPUs (AMD EPYC).", "rev-vdW-DF2 relaxation of a slab in VASP, with the learned potential PET-MAD choosing the steps, 6 runs (54 atoms): 456 to 756 s each on 16 vCPUs (AMD EPYC, Intel Xeon).", "rev-vdW-DF2 single point on a slab in VASP, with Bader's charges by critic2, 5 runs (54 atoms): 1,208 to 1,568 s each on 16 vCPUs (AMD EPYC, Intel Xeon).", "RPBE, BEEF-vdW and r²SCAN+rVV10 single points on a slab in VASP, 5 runs (54 atoms): 4,785 to 9,295 s each on 16 vCPUs (AMD EPYC, Intel Xeon).", "rev-vdW-DF2 test for spin in VASP, 5 runs (54 atoms): 1,132 to 1,486 s each on 16 vCPUs (AMD EPYC, Intel Xeon)."]}